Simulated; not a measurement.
{"formula": "K3SiS3", "space_group": "C2/m", "property": "relaxed structure and formation energy", "method": {"name": "r²SCAN+rVV10", "program": "dft"}, "notes": ["A learned potential took the relaxation's first steps, and DFT finished it. No distortion of lower symmetry was looked for, except any that an order of spins or orbitals brings, so the crystal may be unstable against one.", "The hull is built from a list of measured and predicted phases of these elements, in the same method. Most of those were relaxed by a learned potential and then loosely by DFT, which in a few left the potential's cell as it was.", "A label such as K1 counts that element's sites, in the structure's order.", "The formation energy is relative to bcc K, diamond Si and orthorhombic S₈.", "Our list of phases has no other structure of this formula, so none was compared.", "The gap in r²SCAN+rVV10 is typically 20 to 30% too narrow, by our tests."], "values": {"formation_energy_eV_per_atom": -1.355, "energy_above_hull_meV_per_atom": 0, "cohesive_energy_eV_per_atom": 3.76, "band_gap_eV": 3.46, "gap_is_direct": false, "least_direct_gap_eV": 3.64, "density_g_per_cm3": 2.14, "volume_Å3_per_atom": 26.83, "magnetic_order": "none", "dimensions_of_bonding": 3, "is_polar": false, "nearest_neighbours_Å": {"Si–S": 2.14, "K–S": 3.13}, "neighbours": {"K1": "6 S (2 at 3.14, 2 at 3.24 and 2 at 3.44 Å)", "K2": "6 S (4 at 3.13 and 2 at 3.31 Å)", "K3": "6 S at 3.23 to 3.33 Å [distorted KS₆ trigonal prism]", "Si": "3 S (2 at 2.14 and 1 at 2.15 Å) and 1 Si at 2.38 Å [SiS₃, with angles of 110°]", "S1": "1 Si at 2.15 Å and 6 K at 3.23 to 3.31 Å", "S2": "1 Si at 2.14 Å and 6 K at 3.13 to 3.44 Å"}, "shortest_distances_of_other_pairs_Å": {"K–K": 3.63, "K–Si": 3.64}, "lowest_mixture_of_other_formulas": [{"formula": "K4SiS4", "space_group": "P-43n", "share_of_atoms": 0.964, "formation_energy_eV_per_atom": -1.392, "structure_is_by_analogy": true}, {"formula": "Si", "share_of_atoms": 0.036}], "energy_above_that_mixture_meV_per_atom": -13}, "structure": {"cell": {"a": 8.571, "b": 12.187, "c": 8.022, "beta": 116.28}, "sites": [["K", "4e", 0.25, 0.25, 0], ["K", "4h", 0, 0.1688, 0.5], ["K", "4i", 0.2798, 0, 0.3145], ["Si", "4i", 0.3842, 0, 0.847], ["S", "4i", 0.1393, 0, 0.86], ["S", "8j", 0.0954, 0.3562, 0.2951]], "relaxed_in": "r²SCAN+rVV10", "before_relaxation": {"source": "a calculated one, made by putting other elements into a structure from the Materials Project or the Crystallography Open Database and relaxing it with the learned potential PET-OMat", "space_group": "C2/m", "cell": {"a": 8.732, "b": 12.481, "c": 8.185, "beta": 116.83}, "sites": [["K", "4e", 0.25, 0.25, 0], ["K", "4h", 0, 0.1693, 0.5], ["K", "4i", 0.2805, 0, 0.3133], ["Si", "4i", 0.3853, 0, 0.8474], ["S", "4i", 0.1423, 0, 0.8576], ["S", "8j", 0.0946, 0.359, 0.2933]]}}, "notes_on_the_results": {"notes": ["The relaxed crystal is itself among the listed phases, one built by analogy with a form of K₃GeS₃.", "No moments survive from a start with parallel spins.", "The band gap is indirect, from the zone-boundary point k = (0, 0, 0.5) to Γ. The least direct gap lies at a point near k = (0.16, 0, 0.31). Here k is in the reciprocal axes of the conventional cell."], "on_the_method": {"known_error": "On compounds with a large volume per atom in our tests, it missed measured formation enthalpies by 0.06 eV per atom and volumes by 1.7% on average. Its competing phases and elements may have used any of our builds. Put on one zero, their energies agreed within 0.13 meV per atom in nine of ten, but about one magnetic run in fifty ended in another state."}}, "run_times": {"relaxation_and_ground_state": ["The learned potential PET-MAD, first guess at the structure, which DFT may not use (14 atoms): 9 s on 4 vCPUs (Intel Xeon).", "r²SCAN+rVV10 single point (14 atoms, 3×3×3 k-mesh, spin-polarised): 20 s on 4 vCPUs (Intel Xeon).", "r²SCAN+rVV10 single point (14 atoms, 5×5×5 k-mesh): 9 s on 16 vCPUs (Intel Xeon).", "r²SCAN+rVV10 relaxation (14 atoms, 3×3×3 k-mesh, 6 steps): 14 s on 16 vCPUs (Intel Xeon).", "r²SCAN+rVV10 single point with band energies, 2 runs (14 atoms, 3×3×3 k-mesh): 11 s (bands at 77 k-points) and 12 s (bands at 31 k-points) on 16 vCPUs (Intel Xeon).", "r²SCAN+rVV10 single point with band energies, 2 runs (14 atoms, 3×3×3 k-mesh, bands at 10 k-points): 13 to 24 s each on 4 vCPUs (Intel Xeon).", "Together these used 17 vCPU-minutes."]}}